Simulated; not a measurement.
{"formula": "K3Ag(SCN)4", "space_group": "P2_1/c", "property": "electric field gradients and quadrupole couplings", "method": {"name": "r²SCAN", "program": "dft", "known_error": "In our tests on 74 crystals, 83 quadrupole couplings of various elements lay typically 10% from the measured ones, and within 25% four times in five, though small ones can be far off."}, "notes": ["The gradients are for atoms at rest. Vzz is the tensor's principal value of largest size. A coupling is the size of eQVzz/h, for the isotope's tabulated quadrupole moment Q (Stone, IAEA, INDC(NDS)-0833, 2021). A site's number counts its element's sites in the structure's order.", "The remaining notes are on the crystal's structure and ground state.", "r²SCAN puts Cu's and Ag's filled d levels too high, so such a compound's gap is typically 0.6 to 1.1 eV too narrow, and can close."], "caution": "Some of these results are doubtful; see the notes after them.", "values": {"sites": {"K1": {"Vzz_1e21_V_per_m2": 1.11, "asymmetry": 0.77, "isotope": "39K", "quadrupole_coupling_size_MHz": 1.62, "highest_NQR_line_MHz": 0.887}, "K2": {"Vzz_1e21_V_per_m2": 1.55, "asymmetry": 0.99, "isotope": "39K", "quadrupole_coupling_size_MHz": 2.26, "highest_NQR_line_MHz": 1.3}, "K3": {"Vzz_1e21_V_per_m2": -2.58, "asymmetry": 0.14, "isotope": "39K", "quadrupole_coupling_size_MHz": 3.76, "highest_NQR_line_MHz": 1.89}, "Ag": {"Vzz_1e21_V_per_m2": 1.72, "asymmetry": 0.95}, "C1": {"Vzz_1e21_V_per_m2": -3.39, "asymmetry": 0.03}, "C2": {"Vzz_1e21_V_per_m2": -3.29, "asymmetry": 0.05}, "C3": {"Vzz_1e21_V_per_m2": -3.19, "asymmetry": 0.09}, "C4": {"Vzz_1e21_V_per_m2": -3.26, "asymmetry": 0.06}, "N1": {"Vzz_1e21_V_per_m2": -4.77, "asymmetry": 0.14, "Vzz_axis": "towards a neighbouring C", "isotope": "14N", "quadrupole_coupling_size_MHz": 2.36, "highest_NQR_line_MHz": 1.85}, "N2": {"Vzz_1e21_V_per_m2": -4.97, "asymmetry": 0.12, "Vzz_axis": "towards a neighbouring C", "isotope": "14N", "quadrupole_coupling_size_MHz": 2.45, "highest_NQR_line_MHz": 1.91}, "N3": {"Vzz_1e21_V_per_m2": -5.21, "asymmetry": 0.11, "Vzz_axis": "towards a neighbouring C", "isotope": "14N", "quadrupole_coupling_size_MHz": 2.58, "highest_NQR_line_MHz": 2.0}, "N4": {"Vzz_1e21_V_per_m2": -5.17, "asymmetry": 0.07, "Vzz_axis": "towards a neighbouring C", "isotope": "14N", "quadrupole_coupling_size_MHz": 2.55, "highest_NQR_line_MHz": 1.96}, "S1": {"Vzz_1e21_V_per_m2": 21.5, "asymmetry": 0.27, "isotope": "33S", "quadrupole_coupling_size_MHz": 36.1, "highest_NQR_line_MHz": 18.2}, "S2": {"Vzz_1e21_V_per_m2": 21.6, "asymmetry": 0.26, "isotope": "33S", "quadrupole_coupling_size_MHz": 36.2, "highest_NQR_line_MHz": 18.3}, "S3": {"Vzz_1e21_V_per_m2": 21.5, "asymmetry": 0.26, "isotope": "33S", "quadrupole_coupling_size_MHz": 36.1, "highest_NQR_line_MHz": 18.3}, "S4": {"Vzz_1e21_V_per_m2": 21.6, "asymmetry": 0.27, "isotope": "33S", "quadrupole_coupling_size_MHz": 36.3, "highest_NQR_line_MHz": 18.4}}}, "structure": {"cell": {"a": 14.398, "b": 12.788, "c": 7.824, "beta": 103.27}, "sites": [["K", "4e", 0.0199, 0.243, 0.0922], ["K", "4e", 0.1974, 0.0091, 0.8444], ["K", "4e", 0.4744, 0.7473, 0.9665], ["Ag", "4e", 0.277, 0.5136, 0.8666], ["C", "4e", 0.0404, 0.5285, 0.7596], ["C", "4e", 0.1889, 0.748, 0.6955], ["C", "4e", 0.2754, 0.226, 0.2091], ["C", "4e", 0.4426, 0.0314, 0.7334], ["N", "4e", 0.0122, 0.0868, 0.8303], ["N", "4e", 0.1266, 0.6973, 0.2149], ["N", "4e", 0.2195, 0.2072, 0.707], ["N", "4e", 0.493, 0.1032, 0.7766], ["S", "4e", 0.1122, 0.0543, 0.386], ["S", "4e", 0.2773, 0.6737, 0.667], ["S", "4e", 0.3537, 0.1315, 0.2119], ["S", "4e", 0.3726, 0.5706, 0.1761]], "relaxed_in": "r²SCAN", "starting_structure": "a measured one from the Crystallography Open Database"}, "ground_state": {"method": "r²SCAN", "program": "dft", "energy_above_hull_meV_per_atom": 108, "magnetic_order": "none"}, "notes_on_the_results": {"notes": ["By Löwdin's projections, N2's p orbital along the axis of Vzz holds 1.46 electrons, and the two across it 1.22 each on average; N3's p orbital along the axis of Vzz holds 1.47 electrons, and the two across it 1.21 each on average; N4's p orbital along the axis of Vzz holds 1.47 electrons, and the two across it 1.22 each on average. These counts move charge from anions to cations, so they compare only between sites with like neighbours, and to about 0.03 electron. In our tests such counts followed large changes of a gradient, but not always those of about 10%.", "Where the asymmetry is near 1, Vzz's sign and axis say little."]}, "run_times": {"this_property": ["r²SCAN single point with electric field gradients (64 atoms, 36 k-points): 35 s on 16 vCPUs (AMD EPYC).", "r²SCAN single point (64 atoms, 36 k-points): 58 s on 16 vCPUs (AMD EPYC).", "Together these used 25 vCPU-minutes."]}}